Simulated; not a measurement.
{"formula": "TbCd", "space_group": "Pm-3m", "property": "relaxed structure and formation energy", "method": {"name": "r²SCAN", "program": "our DFT code", "known_error": "On compounds of trivalent lanthanides with 4f in the core in our tests, it missed measured volumes by 1.5% and five formation enthalpies by 0.1 eV per atom on average. Its competing phases and elements may have used one too. Put on one zero, their energies agreed within 0.13 meV per atom in nine of ten, but about one magnetic run in fifty ended in another state."}, "notes": ["A learned potential took the relaxation's first steps, and DFT finished it. No distortion of lower symmetry was looked for, except any that an order of spins or orbitals brings, so the crystal may be unstable against one.", "The hull is built from a list of measured and predicted phases of these elements, in the same method. Most of those were relaxed by a learned potential and then loosely by DFT, which in a few left the potential's cell as it was.", "The states at the Fermi level are averaged over about 0.1 eV.", "Tb is calculated as trivalent, with its 4f electrons held in the core, so their moment and levels are left out. Its PAW file is pslibrary's, regenerated with an added f projector that was set by agreement with VASP."], "caution": "Some of these results are doubtful; see the notes after them.", "values": {"formation_energy_eV_per_atom": -0.379, "energy_above_hull_meV_per_atom": 0, "band_gap_eV": 0.0, "states_at_fermi_level_per_eV_per_atom": 1.09, "unenhanced_sommerfeld_coefficient_mJ_per_K2_per_mol_of_atoms": 2.56, "density_g_per_cm3": 8.63, "volume_Å3_per_atom": 26.11, "magnetic_order_without_4f_moments": "ferromagnetic", "kind_of_order_is_decided_in_this_method": false, "net_moment_without_4f_moments_μB_per_formula_unit": 0.11, "dimensions_of_bonding": 3, "is_polar": false, "nearest_neighbours_Å": {"Tb–Cd": 3.24}, "neighbours": {"Tb": "8 Cd at 3.24 Å and 6 Tb at 3.74 Å", "Cd": "8 Tb at 3.24 Å and 6 Cd at 3.74 Å"}, "lowest_mixture_of_other_formulas": [{"formula": "Tb3Cd4", "space_group": "R-3", "share_of_atoms": 0.7, "formation_energy_eV_per_atom": -0.351, "structure_is_from": "Alexandria"}, {"formula": "Tb2Cd", "space_group": "Pnma", "share_of_atoms": 0.3, "formation_energy_eV_per_atom": -0.271, "structure_is_from": "OQMD"}], "energy_above_that_mixture_meV_per_atom": -52}, "measured": ["Measured at an unlisted temperature: a = 3.734 Å (Iandelli and Palenzona, Journal of the Less-Common Metals 9, 1, 1965; COD 1524580). The relaxed volume is 0.3% larger.", "Measured: volume 26.03 Å³/atom (diffraction)."], "structure": {"cell": {"a": 3.738}, "sites": [["Tb", "1a", 0, 0, 0], ["Cd", "1b", 0.5, 0.5, 0.5]], "relaxed_in": "r²SCAN", "before_relaxation": {"source": "a measured one from the Crystallography Open Database", "space_group": "Pm-3m", "cell": {"a": 3.734}, "sites": [["Tb", "1a", 0, 0, 0], ["Cd", "1b", 0.5, 0.5, 0.5]]}}, "notes_on_the_results": {"notes": ["Its moments are too faint for the states to be ranked, so the kind of order isn't decided.", "Its only moments lie outside the 4f shells of Tb. The real crystal's order would be set by the 4f moments, which are left out.", "The formation energy is relative to hcp Tb (with weak ferromagnetic 5d moments in r²SCAN; another order or stacking of that metal may lie slightly lower) and hcp Cd.", "No other structure of this formula was found to lie lower.", "The relaxed crystal is itself among the listed phases, one from the Materials Project, and the Materials Project or the COD lists a sample in its space group.", "Formation energies here have false steps from one lanthanide to the next. The energy above the hull mostly cancels these steps. These calculations overstate the lanthanides' contraction. In our r²SCAN tests against measured cells, insulators' volumes were typically 2% too large with Pr or Nd and 1 to 2% too small with Dy to Tm, against 0.5% too large with Y, La or Lu.", "DFT often gives a metal weak moments, outside its 4f shells, that the real one lacks, so this one's may not be real."]}, "run_times": {"relaxation_and_ground_state": ["Our DFT code, r²SCAN single point, 9 runs: from 4 s (2 atoms, 11×11×11 k-mesh, light settings) to 13 s (4 atoms, 512 k-points, spin-polarised, light settings) on 4 vCPUs, summing to 72 s.", "Our DFT code, r²SCAN relaxation, 2 runs (2 atoms, spin-polarised, 4 steps): 11 s (13×13×13 k-mesh) and 19 s (4,394 k-points) on 4 vCPUs (AMD EPYC).", "Our DFT code, r²SCAN single point with band energies (2 atoms, 4,394 k-points, bands at 146 k-points, spin-polarised): 18 s on 4 vCPUs (AMD EPYC).", "Together these used 8.0 vCPU-minutes."]}}